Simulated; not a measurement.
{"formula": "La13Al2", "space_group": "P-1", "property": "magnetic ground state among collinear orders", "method": {"name": "r²SCAN", "program": "dft", "known_error": "On metals with no moment on V to Ni or in an f shell in our tests, it told rightly whether a magnet has a net moment or is an antiferromagnet in 4 of 7, gave moments to 7 of 18 that have no magnetic order, and made weak magnets' moments several times too large. Its competing phases and elements may have used any of our builds. Put on one zero, their energies agreed within 0.13 meV per atom in nine of ten, but about one magnetic run in fifty ended in another state."}, "notes": ["The moments are spins alone, and a site's is that within a sphere whose radius is about 0.4 of its atom's shortest bond.", "A label such as La2 counts that element's sites, in the structure's order.", "The polarisation is averaged over about 0.1 eV."], "caution": "Some of these results are doubtful; see the notes after them.", "structure": {"cell": {"a": 6.632, "b": 8.937, "c": 9.793, "alpha": 63.37, "beta": 88.27, "gamma": 85.91}, "sites": [["La", "1a", 0, 0, 0], ["La", "2i", 0.1525, 0.2088, 0.2623], ["La", "2i", 0.1936, 0.4071, 0.8226], ["La", "2i", 0.2684, 0.5045, 0.4106], ["La", "2i", 0.2956, 0.6415, 1.0021], ["La", "2i", 0.3149, 0.8438, 0.5884], ["La", "2i", 0.4912, 0.0895, 0.787], ["Al", "2i", 0.0384, 0.1644, 0.6269]], "relaxed_in": "r²SCAN", "starting_structure": "a calculated one from the Alexandria database"}, "values": {"magnetic_order": "ferromagnetic", "kind_of_order_is_decided_in_this_method": false, "net_moment_μB_per_formula_unit": 0.74, "magnetisation_T": 0.017, "site_moments_μB": {"La2": [0.06, -0.06], "La3": [0.0, -0.04], "La4": [0.09, 0.05], "La5": [0.0, -0.06], "La6": [0.09, 0.04], "La7": 0.05}, "spin_polarisation_at_fermi_level_percent": 1, "list_of_orders": [{"order": "parallel spins", "energy_meV_per_magnetic_atom": -1.7}, {"order": "no moments", "energy_meV_per_magnetic_atom": 3.1}]}, "ground_state": {"method": "r²SCAN", "program": "dft", "energy_above_hull_meV_per_atom": 39}, "notes_on_the_results": {"notes": ["By their coarse meshes of k-points, the list's energies can be several meV off.", "The magnetic order is undecided, since the lowest states are too close to rank with confidence. One of them has no moments, and the values are for another. DFT often gives a metal weak moments that the real one lacks, so this one's may not be real.", "No state is clearly lower than this one, of those found from 11 collinear starts. The list's distances and energies, per magnetic atom, are from rougher runs with fewer k-points, on the structure relaxed from parallel spins. With the full k-points, and relaxed only where that promised a gain, the best other state lies 3.4 meV per magnetic atom higher. One rougher run, whose opposed spins are slight within the atomic spheres, ended 1.5 meV per magnetic atom above parallel spins, and isn't counted among the other states. The atoms that count as magnetic here are 46% of the La."]}}